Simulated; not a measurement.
{"formula": "NaLaFeWO6", "space_group": "P2_1", "property": "dielectric response", "method": {"name": "r²SCAN+U (U = 2.5 eV on Fe and 3 eV on W) finite displacements for the vibrations and the Born charges, by forces and Berry phases, and HSE06 perturbation theory for the electronic permittivity, at 0 K, in its magnetic order", "program": "dft", "known_error": "In our tests of this method on magnetic insulators in which HSE06 gave a value, most of them with a U, the electronic permittivity was typically 5% from the measured one (12 crystals, whose mean errors reached 10%), and the static one typically 7% (15, many measured at room temperature, whose mean errors reached 21%)."}, "notes": ["Perturbation theory here doesn't take r²SCAN with spin, so the electronic permittivity is HSE06's, on the same structure.", "The indices and the reflectance, at normal incidence, hold well below the gap and above the vibrations, and the polarisability is by Clausius and Mossotti's relation. A single permittivity is a mean over directions, and the single index and the reflectance follow from the mean electronic permittivity. The principal indices are listed lowest first, and the birefringence is their spread.", "Tensors have x along a and y in the plane of a and b, and a Born tensor is that of the atom at its site's listed position, with a row for each direction of the field. An element's sites are numbered in the structure's order.", "The listed frequencies are harmonic, at Γ and transverse, with each degenerate set given once. Stability away from Γ wasn't calculated.", "The static permittivity is for a cell that keeps its shape, so it leaves out any part from a piezoelectric strain.", "The values leave out spin–orbit coupling.", "The remaining notes are on the crystal's structure and ground state.", "In our tests on oxides, the gap in r²SCAN with a U missed measured ones by 0.5 eV on average, and was about as often too wide as too narrow.", "With spin–orbit coupling a gap in r²SCAN+U is usually too narrow, so it needn't be nearer the real one than the gap without.", "r²SCAN+U can choose the wrong magnetic order, or give one to a crystal that really has none."], "caution": "The crystal's structure or ground state is in some doubt; see the notes after the results.", "structure": {"cell": {"a": 5.594, "b": 5.629, "c": 7.818, "beta": 90.08}, "sites": [["Na", "2a", 0.2411, 0, 0.4997], ["La", "2a", 0.2555, 0.9378, -0.0006], ["Fe", "2a", 0.2506, 0.47, 0.2545], ["W", "2a", 0.2489, 0.4728, 0.7312], ["O", "2a", 0.0198, 0.777, 0.2804], ["O", "2a", 0.0629, 0.7508, 0.718], ["O", "2a", 0.1717, 0.4879, 0.9963], ["O", "2a", 0.3349, 0.4523, 0.507], ["O", "2a", 0.4556, 0.2117, 0.8018], ["O", "2a", 0.485, 0.1786, 0.1981]], "relaxed_in": "r²SCAN+U (U = 2.5 eV on Fe and 3 eV on W)", "starting_structure": "a calculated one from the Materials Project"}, "values": {"static_permittivity": 20.7, "electronic_permittivity": 4.5, "ionic_permittivity": 16.2, "refractive_index": 2.12, "principal_refractive_indices": [2.048, 2.153, 2.159], "birefringence": 0.111, "reflectance_below_the_gap": 0.129, "electronic_polarisability_Å3_per_formula_unit": 15.8, "static_permittivity_tensor": [[19.1, 0, -0.3], [0, 24.8, 0], [-0.3, 0, 18.3]], "electronic_permittivity_tensor": [[4.63, 0, 0.02], [0, 4.66, 0], [0.02, 0, 4.2]], "born_charges_e": [{"site": "Na", "mean": 1.17, "tensor": [[1.13, 0.01, 0.1], [0.03, 1.11, -0.01], [-0.05, 0.05, 1.27]]}, {"site": "La", "mean": 4.16, "tensor": [[4.58, 0.35, 0.03], [0.28, 4.39, 0.16], [0, 0.14, 3.51]]}, {"site": "Fe", "mean": 2.64, "tensor": [[2.38, -0.07, -0.1], [0.09, 2.34, 0.01], [0.39, -0.13, 3.21]]}, {"site": "W", "mean": 6.94, "tensor": [[7.09, -0.16, 0.18], [0, 7.2, 0.01], [-0.19, 0.08, 6.53]]}, {"site": "O1", "mean": -2.33, "tensor": [[-3.08, 1.14, 0.18], [1.4, -2.38, -0.02], [0.01, 0.09, -1.51]]}, {"site": "O2", "mean": -2.37, "tensor": [[-2.29, 1.22, -0.12], [1.19, -3.27, -0.18], [-0.25, -0.01, -1.55]]}, {"site": "O3", "mean": -2.62, "tensor": [[-2.61, -0.16, 0.46], [-0.25, -2.12, -0.04], [0.27, -0.01, -3.12]]}, {"site": "O4", "mean": -2.35, "tensor": [[-1.3, 0.06, 0.44], [0.01, -1.22, -0.16], [0.57, -0.18, -4.54]]}, {"site": "O5", "mean": -2.63, "tensor": [[-2.69, 0.97, -0.49], [0.87, -3.31, 0.82], [-0.28, 0.47, -1.89]]}, {"site": "O6", "mean": -2.62, "tensor": [[-3.21, 0.78, -0.67], [0.77, -2.73, 0.33], [-0.47, 0.09, -1.91]]}], "infrared_active_frequencies_cm-1": [79, 88, 97, 103, 115, 118, 120, 124, 129, 141, 143, 144, 147, 154, 155, 167, 175, 186, 196, 205, 210, 212, 212, 219, 229, 246, 260, 264, 278, 287, 288, 306, 307, 314, 319, 341, 370, 380, 389, 415, 415, 427, 439, 457, 489, 496, 536, 544, 545, 597, 598, 645, 651, 720, 772, 841, 845], "permittivity_that_each_adds": [0.64, 0.02, 0.2, 0.01, 0.03, 0.2, 0.15, 1.14, 0.11, 0.26, 0.5, 0.76, 0.49, 0.43, 0.32, 0.29, 0.61, 0.03, 0.05, 0.01, 0.05, 1.09, 0.89, 0.54, 0.02, 0.0, 0.35, 0.02, 0.27, 0.5, 0.06, 0.04, 1.38, 1.52, 0.18, 1.41, 0.0, 0.01, 0.07, 0.01, 0.05, 0.18, 0.0, 0.01, 0.0, 0.01, 0.25, 0.01, 0.21, 0.33, 0.05, 0.22, 0.03, 0.0, 0.11, 0.08, 0.0], "other_optical_frequencies_cm-1": [], "highest_polar_longitudinal_frequency_cm-1": 892}, "ground_state": {"method": "r²SCAN+U", "program": "dft", "energy_above_hull_meV_per_atom": 0, "magnetic_order": "antiferromagnetic"}, "notes_on_the_results": {"notes": ["Of the 16.2 that the ions add to the mean permittivity, 1.52 comes from the vibration at 314 cm⁻¹ (kinetic energy 75% O and 20% W), 1.41 from that at 341 cm⁻¹ (78% O and 16% W) and 1.38 from that at 307 cm⁻¹ (77% O and 12% W). The lowest vibration that adds 0.1 or more is at 79 cm⁻¹ (39% La, 27% W and 24% O), and adds 0.64. The polar vibrations' mean frequency, weighted by what each adds and taken over inverse squares, is 177 cm⁻¹.", "The lowest optical vibration's kinetic energy is 39% La, 27% W and 24% O, and the highest one's 99% O.", "For comparison, the crystal was relaxed again and calculated wholly in PBEsol, with a U of 3.5 eV on Fe and 6.2 eV on W. Its volume there is 1.0% smaller. Its gap on the k-mesh is then 2.03 eV. That gives a mean electronic permittivity of 5.15 and a static one of 21.9, with the lowest vibration at 79 cm⁻¹. That relaxation, and any run in PBEsol with phonons or Berry phases, count in this record's times, but not in its values.", "The remaining notes are on the crystal's structure and ground state.", "The lowest calculated mixture of competing phases rests on the fitted energy of Fe, with which that metal's compounds are usually off by 0.1 eV for each of its atoms, and seldom by over 0.3. Alloys and other metal-rich compounds of Fe are left out in r²SCAN+U, and one of them might lower the mixture.", "The ground state's band edges weren't searched for again with spin–orbit coupling, so its gap with that may be too wide."]}, "run_times": {"this_property": ["r²SCAN+U finite-difference Γ-point phonons with their ground state (40 atoms, 32 k-points, spin-polarised): 46 min on 16 vCPUs (AMD EPYC).", "r²SCAN+U single point with Berry-phase polarisation, 61 runs (40 atoms, 45 k-points, spin-polarised): 35 s to 2.3 min each on 16 vCPUs (AMD EPYC), summing to 1.7 h.", "HSE06 single point (40 atoms, 12 k-points, spin-polarised): 32 min on 16 vCPUs (AMD EPYC).", "HSE06 DFPT permittivity and Born charges with their ground state (40 atoms, 12 k-points, further k-points of its own for the field's response, spin-polarised): 13 min on 32 vCPUs (AMD EPYC).", "PBEsol+U single point, 2 runs (40 atoms, 16 k-points, spin-polarised): 38 to 43 s each on 4 vCPUs (AMD EPYC).", "PBEsol+U single point (40 atoms, 80 k-points, spin-polarised): 51 s on 16 vCPUs (AMD EPYC).", "PBEsol+U search for the lowest filling of the orbitals (40 atoms, 9 k-points, spin-polarised, light settings): 5.4 min on 4 vCPUs (AMD EPYC).", "PBEsol+U relaxation (40 atoms, 16 k-points, spin-polarised, 7 steps): 46 s on 16 vCPUs (AMD EPYC).", "PBEsol+U single point with band energies, 2 runs (40 atoms, 80 k-points, spin-polarised): 64 s (bands at 61 k-points) and 94 s (bands at 54 k-points) on 16 vCPUs (AMD EPYC).", "PBEsol+U DFPT Γ-point phonons, permittivity and Born charges with their ground state (40 atoms, 32 k-points, 128-point k-mesh for the field's response in a reduced basis, spin-polarised): 5.0 h on 32 vCPUs (Intel Xeon).", "Together these used 217 vCPU-hours."]}}